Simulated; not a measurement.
{"formula": "NH4ScAs2O7", "space_group": "P2_1/c", "property": "band gap under pressure", "method": {"name": "r²SCAN, from cells of slightly less and more volume with the shape and atoms relaxed, at 0 K", "program": "dft", "known_error": "In our tests of r²SCAN on nine mostly stiff crystals without moments, the gap's dE/d ln V was on average 1.0 eV from the measured one and its dE/dP 7 meV per GPa, though a soft crystal's error per GPa can be many times that."}, "notes": ["The remaining notes are on the crystal's structure and ground state.", "The gap in r²SCAN is typically 20 to 30% too narrow, by our tests."], "caution": "Some of these results are doubtful; see the notes after them.", "structure": {"cell": {"a": 7.826, "b": 10.795, "c": 8.851, "beta": 107.8}, "sites": [["N", "4e", 0.1793, 0.1552, 0.0542], ["H", "4e", 0.1075, 0.1221, 0.1264], ["H", "4e", 0.0989, 0.2122, -0.0314], ["H", "4e", 0.2113, 0.08, -0.0023], ["H", "4e", 0.2967, 0.1964, 0.1214], ["Sc", "4e", 0.238, 0.6055, 0.2591], ["As", "4e", 0.1321, 0.5937, 0.8298], ["As", "4e", 0.4411, 0.6332, 0.6915], ["O", "4e", 0.0054, 0.5153, 0.2749], ["O", "4e", 0.0822, 0.7315, 0.741], ["O", "4e", 0.1467, 0.5964, 0.019], ["O", "4e", 0.306, 0.6121, 0.5075], ["O", "4e", 0.3435, 0.5493, 0.8156], ["O", "4e", 0.3582, 0.0691, 0.776], ["O", "4e", 0.4591, 0.7199, 0.2565]], "relaxed_in": "r²SCAN", "starting_structure": "a measured one from the Crystallography Open Database"}, "values": {"gap_slope_with_pressure_meV_per_GPa": null, "gap_slope_with_log_volume_eV": null, "least_direct_gap_slope_with_log_volume_eV": null, "hydrostatic_bulk_modulus_GPa": null}, "ground_state": {"method": "r²SCAN", "program": "dft", "energy_above_hull_meV_per_atom": 20, "band_gap_eV": 4.66, "magnetic_order": "none"}, "notes_on_the_results": {"notes": ["Under pressure the structure rearranges, with atoms moving by up to 0.16 Å, so the numbers that follow may be far off, and don't count as results. With 2% less and more volume (steps of 0.02 in ln V), and the shape and atoms relaxed, the pressure changes by +0.92 and −0.96 GPa, which is a bulk modulus of 47.1 GPa. Each 1% of volume changes a by 0.56%, b by 0.21% and c by 0.32%, and the angles too. The r²SCAN gap changes by +21 meV when squeezed and by −36 meV when stretched. Those make no single slope. The squeezed side alone gives a dE/d ln V of −1.05 eV and the stretched side −1.82, and neither counts as a result. The least direct gap changes by +31 meV when squeezed and by −47 meV when stretched. Those make no single slope. The squeezed side alone gives a dE/d ln V of −1.53 eV and the stretched side −2.37, and neither counts as a result.", "Its elastic constants didn't settle whether the structure is mechanically stable, and these results are for it with its symmetry kept.", "The remaining notes are on the crystal's structure and ground state.", "Learned potentials relaxed some other structures of this formula and put them higher, and DFT didn't calculate them, so one may still be lower."]}, "run_times": {"this_property": ["r²SCAN relaxation in a fixed cell, 9 runs (60 atoms, 60 k-points): from 38 s (1 step) to 2.5 min (9 steps) on 16 vCPUs, summing to 16 min.", "r²SCAN single point with band energies, 3 runs (60 atoms, 16 k-points, bands at 57 k-points): 22 to 49 s each on 16 vCPUs, summing to 1.8 min.", "Together these used 4.7 vCPU-hours."]}}